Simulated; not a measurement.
{"what": "Decomposition of BHF2 in the gas", "formula": "BHF2", "about": "The first step by which one uncharged molecule falls into two, in the gas, which competes with atomic layer deposition. Routes of several steps, chains of radicals, reactions between molecules and those on surfaces weren't searched, and any of them can be far faster. The molecule is a precursor, a co-reactant or a possible by-product of a cycle that deposits a conductor, and may never have been made. Formulas show which atoms are joined, and no multiple bonds.", "method": {"program": "The DFT code, in Gaussian basis sets, with all electrons and scalar relativity (X2C), but for the values that are marked as in plane waves.", "search": "The learned potential OrbMol-v2 searched each species' shapes, conformers and spins. It also ranked the breaking of every bond outside a ring, and the usual eliminations, in which an atom or group moves through a ring of up to six to another that then leaves. It sought the saddles of up to six with low products. DFT followed the loss of each ligand from a metal, and what the potential found likeliest of the rest. Retro-ene steps, those that break two bonds of a ring, and most within one alkyl group weren't searched.", "structures": "The lowest few forms of each low spin, and the saddles, were relaxed in PBE0-D3(BJ), which also gave the harmonic vibrations. That used x2c-TZVPPall on C and H, and the energies' basis on other atoms.", "energies": "Single points on those structures, each with a search for lower electronic states, in x2c-TZVPPall (quadruple zeta from K on) with added diffuse functions, and with no counterpoise correction. Open shells are unrestricted, and so is a singlet where that lowers it. Each species has the spin that is lowest in ωB97M-V, which is the main method, and a saddle has the molecule's. ωB97M(2) is a double hybrid, which can fail badly for a partly filled d shell.", "CCSD(T)": "On restricted Hartree–Fock orbitals, in x2c-TZVPPall, plus MP2's change on going to x2c-QZVPPall with added diffuse functions. Hf to Hg instead have cc-pwCVTZ-PP and cc-pwCVQZ-PP, with core potentials. The valence is correlated, with any shells just under it. It isn't extrapolated to a complete basis.", "plane_waves": "Four functionals that are used on metals' surfaces are shown for comparison, and enter no rate. They are PAW single points on the same structures and spins, with 10 Å or more between periodic images, and cutoffs centred on 510 or 570 eV. RPBE has no dispersion, and optB88-vdW is close kin to rev-vdW-DF2, so their agreement shows little.", "thermal_terms": "An ideal gas of rigid rotors with unscaled harmonic vibrations, in one conformer. The entropy of modes under about 100 cm⁻¹ is damped by Grimme's formula. All the methods share these terms, and the spin–orbit shift.", "charges_and_bond_orders": "Intrinsic charges come from the DFT code's own form of intrinsic atomic orbitals, and bond orders are Wiberg–Mayer indices in similar orbitals.", "rates": "A channel with a saddle has transition-state theory's rate, with no tunnelling. One without is a rough ceiling, as no path was calculated: the equilibrium constant, times the rate at which its products would rejoin at every collision of hard spheres 5 Å across. That ceiling and kT/h cap every channel. A barrier to rejoining, a change of spin or the need to line up can make the real rate lower by powers of ten. Each is then slowed to 100 Pa of N2 by Lindemann and Hinshelwood's formula, with strong collisions and harmonic states. They're forward rates alone, and an error of 10 kJ/mol changes one 8-fold at 300 °C. The shared entropies' error can be tenfold too, and isn't in the spread."}, "check_against_measurements": "A check on 9 measured activation energies (of β-hydride elimination from alkyls of B, Al and Ga, and of the decay of SiH4, Si2H6 and GeH4) missed its marks, as only 5 gave a saddle in PBE0. With ωB97M-V added for such saddles, 9 of the same cases give one, and ωB97M-V is off by a mean of 10 kJ/mol (6.3%), and most on Si2H6, whose saddle lies under its products. Its changes between like molecules are 83% off, and too few are clear for a verdict. On 36 measured main-group bond enthalpies (nearly all to H, halogens or alkyls, and none of them to Ga or In), ωB97M-V is off by a mean of 10 kJ/mol (3.1%), and passes the marks that were set beforehand. Those had too few cases like this molecule's fastest channel to check it. Against 5 measured rates of silanes' and aluminium alkyls' eliminations at high pressure, the rates were off by a mean factor of 18.1 in ωB97M-V, 19.8 in PBE0-D3(BJ) and 86.0 in r²SCAN-D4. As free-energy barriers, in ωB97M-V, 8 differences between them of over 0.2 eV (0.68 on average) were 29% off, and 100% had the right sign. So ωB97M-V missed our pass mark (tenfold, with differences under 50% off and 85% right in sign). No transition metal's rate was checked, nor the slowing at low pressure.", "searched": {"starts_of_the_molecule": 16, "channels_ranked_by_the_learned_potential": 4, "saddles_sought": 1, "saddles_that_it_found": 1}, "channels": [{"reaction": "BHF2 → BF + HF", "how": "F and H join and leave the same B", "products_less_the_molecule": {"enthalpy_at_298_K_kJ_per_mol": {"ωB97M-V": 355.1, "PBE0-D3(BJ)": 374.5, "r²SCAN-D4": 384.3, "ωB97M(2)": 358.6, "CCSD(T)": 348.1}, "agreement": "They agree on its sign, and span 36 kJ/mol, or 10% of ωB97M-V's.", "the_same_in_plane_waves": {"rev-vdW-DF2": 363.8, "r²SCAN+rVV10": 385.6, "optB88-vdW": 366.9, "RPBE": 345.1}, "PBE0-D3(BJ)_entropy_at_298_K_and_1_bar_J_per_mol_K": 129}, "saddle": {"notes": "It's the lowest of 16 tries with the learned potential, refined in PBE0-D3(BJ). It was followed downhill to both sides in PBE0-D3(BJ).", "over_the_molecule": {"enthalpy_at_298_K_kJ_per_mol": {"ωB97M-V": 416.1, "PBE0-D3(BJ)": 418.6, "r²SCAN-D4": 411.3, "ωB97M(2)": 424.1, "CCSD(T)": 426.4}, "agreement": "They agree on its sign, and span 15 kJ/mol, or 4% of ωB97M-V's.", "the_same_in_plane_waves": {"rev-vdW-DF2": 389.1, "r²SCAN+rVV10": 412.2, "optB88-vdW": 395.1, "RPBE": 381.4}, "PBE0-D3(BJ)_entropy_at_298_K_and_1_bar_J_per_mol_K": 15}, "in_PBE0-D3(BJ)": {"imaginary_wavenumber_cm⁻¹": 1306, "breaking": [{"bond": "B–F", "length_Å": 1.854, "PBE0_order": 0.56}, {"bond": "B–H", "length_Å": 1.356, "PBE0_order": 0.61}], "forming": [{"bond": "F–H", "length_Å": 1.162, "PBE0_order": 0.28}], "atoms_Å": "F 0.000 0.000 0.000; B 0.673 -1.068 -0.048; H 1.735 -1.743 -0.554; F 2.101 -0.857 -1.212"}}, "forward_rate_at_300_°C": {"log10_per_s_in_100_Pa_of_N2": {"ωB97M-V": -26.1, "PBE0-D3(BJ)": -26.3, "r²SCAN-D4": -25.7, "ωB97M(2)": -26.8, "CCSD(T)": -27.0}, "in_ωB97M-V": {"at_high_pressure": {"log10_per_s": -24.0, "Arrhenius_energy_kJ_per_mol": 422, "log10_of_the_prefactor_per_s": 14.4}, "log10_of_the_share_of_10_Pa_of_this_reactant_that_this_step_alone_would_split_at_equilibrium": -10.7}}}, {"reaction": "BHF2 → BF2 + H", "how": "a covalent bond breaks", "products_less_the_molecule": {"enthalpy_at_298_K_kJ_per_mol": {"ωB97M-V": 458.3, "PBE0-D3(BJ)": 435.2, "r²SCAN-D4": 431.7, "ωB97M(2)": 454.3, "CCSD(T)": 455.2}, "agreement": "They agree on its sign, and span 27 kJ/mol, or 6% of ωB97M-V's.", "the_same_in_plane_waves": {"rev-vdW-DF2": 443.0, "r²SCAN+rVV10": 430.9, "optB88-vdW": 442.2, "RPBE": 421.1}, "PBE0-D3(BJ)_entropy_at_298_K_and_1_bar_J_per_mol_K": 117}, "ceiling_on_the_forward_rate_at_300_°C": {"log10_per_s_in_100_Pa_of_N2": {"ωB97M-V": -29.3, "PBE0-D3(BJ)": -27.3, "r²SCAN-D4": -27.0, "ωB97M(2)": -28.9, "CCSD(T)": -29.0}, "in_ωB97M-V": {"at_high_pressure": {"log10_per_s": -25.0, "Arrhenius_energy_kJ_per_mol": 460, "log10_of_the_prefactor_per_s": 16.9}, "log10_of_the_share_of_10_Pa_of_this_reactant_that_this_step_alone_would_split_at_equilibrium": -15.8}}}], "these_channels_together": {"conditions": "10 Pa of the vapour in 100 Pa of N2. In ωB97M-V at 300 °C the fastest is BHF2 → BF + HF, which has the rate of its saddle. It's for single molecules, with no oligomer counted.", "fastest_of_them_at_300_°C": "the same in every method", "log10_of_the_forward_rate_per_s": {"100 °C": {"ωB97M-V": -46.3, "PBE0-D3(BJ)": -46.6, "r²SCAN-D4": -45.6, "ωB97M(2)": -47.4, "CCSD(T)": -47.7}, "200 °C": {"ωB97M-V": -34.0, "PBE0-D3(BJ)": -34.3, "r²SCAN-D4": -33.5, "ωB97M(2)": -34.9, "CCSD(T)": -35.1}, "300 °C": {"ωB97M-V": -26.1, "PBE0-D3(BJ)": -26.2, "r²SCAN-D4": -25.6, "ωB97M(2)": -26.7, "CCSD(T)": -27.0}, "400 °C": {"ωB97M-V": -20.5, "PBE0-D3(BJ)": -20.6, "r²SCAN-D4": -20.1, "ωB97M(2)": -21.1, "CCSD(T)": -21.2}}, "spread_across_methods_in_powers_of_ten": {"100 °C": 2.0, "200 °C": 1.6, "300 °C": 1.3, "400 °C": 1.1}, "°C_at_which_the_forward_rate_reaches_0.01_per_s": {"ωB97M-V": "over 800", "PBE0-D3(BJ)": "over 800", "r²SCAN-D4": "over 800", "ωB97M(2)": "over 800", "CCSD(T)": "over 800"}, "°C_at_which_BHF2 → BF + HF_alone_would_split_1%_of_10_Pa_of_its_reactant_at_equilibrium": {"ωB97M-V": "over 800", "PBE0-D3(BJ)": "over 800", "r²SCAN-D4": "over 800", "ωB97M(2)": "over 800", "CCSD(T)": "over 800"}}, "species": [{"species": "BHF2", "spin_in_ωB97M-V": "singlet", "in_PBE0-D3(BJ)": {"bond_lengths_Å": {"B–F": [1.31], "B–H": [1.19]}, "dipole_moment_D": 0.9, "highest_filled_level_eV": -10.88, "orbital_gap_eV": 10.4, "zero_point_energy_kJ_per_mol": 47.0, "entropy_at_298_K_J_per_mol_K": 245, "atoms_Å": "F 0.000 0.000 0.000; B 1.057 -0.661 -0.412; H 1.184 -1.821 -0.176; F 1.971 -0.005 -1.090"}}, {"species": "BF2", "spin_in_ωB97M-V": "doublet", "in_PBE0-D3(BJ)": {"bond_lengths_Å": {"B–F": [1.31]}, "atoms_Å": "F 0.000 0.000 0.000; B 1.117 0.385 -0.557; F 1.171 0.686 -1.827"}}, {"species": "H", "spin_in_ωB97M-V": "doublet"}, {"species": "BF", "spin_in_ωB97M-V": "singlet", "in_PBE0-D3(BJ)": {"bond_lengths_Å": {"B–F": [1.26]}, "atoms_Å": "B 0.000 0.000 0.000; F 0.911 0.861 -0.154"}}, {"species": "HF", "spin_in_ωB97M-V": "singlet", "in_PBE0-D3(BJ)": {"bond_lengths_Å": {"F–H": [0.92]}, "atoms_Å": "F 0.000 0.000 0.000; H -0.915 -0.015 -0.076"}}], "relaxed_again_in_plane_waves": {"method": "From the same search, relaxed in rev-vdW-DF2 with the spin held, and with vibrations by finite differences. Its entropy is harmonic, at 1 bar, with softer modes raised to 50 cm⁻¹.", "species": [{"species": "BHF2", "in_rev-vdW-DF2": {"spin": "singlet", "entropy_at_298_K_J_per_mol_K": 245, "wavenumbers_cm⁻¹_(imaginary_as_negative)": "522 890 1053 1136 1371 2627"}}]}, "run_times": ["search over shapes, conformers and spins, with the learned potential OrbMol-v2, 4 runs (2 to 4 atoms): 9 to 12 s each on 4 vCPUs (AMD EPYC, Intel Xeon).", "rev-vdW-DF2 relaxations and vibrations in plane waves, in the DFT code (4 atoms): 147 s on 8 vCPUs (AMD EPYC).", "single points in four functionals in plane waves, in the DFT code, 7 runs (1 to 4 atoms): 51 to 97 s each on 8 vCPUs (AMD EPYC).", "PBE0-D3(BJ) relaxations and vibrations, in the DFT code, 5 runs (1 to 4 atoms): 3 to 29 s each on 4 vCPUs (AMD EPYC).", "single points in four functionals, with PBE0's charges and bond orders, in the DFT code, 6 runs (1 to 4 atoms): 4 to 22 s each on 4 vCPUs (AMD EPYC).", "survey of the ways to fall apart, with the learned potential OrbMol-v2 (4 atoms): 23 s on 4 vCPUs (Intel Xeon).", "CCSD(T) in a triple-zeta basis, and MP2 in a quadruple-zeta one, in the DFT code, 6 runs (1 to 4 atoms): 2 to 12 s each on 4 vCPUs (AMD EPYC).", "search for a saddle point, with the learned potential OrbMol-v2 (4 atoms): 41 s on 4 vCPUs (AMD EPYC).", "PBE0-D3(BJ) saddle search and vibrations, in the DFT code (4 atoms): 42 s on 4 vCPUs (AMD EPYC)."]}